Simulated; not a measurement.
{"formula": "TiTa2Nb", "space_group": "F-43m", "property": "orbital make-up of the electronic states", "method": {"name": "r²SCAN, with Löwdin's projections of the states", "program": "our DFT code", "known_error": "In our tests on 61 crystals, our DFT code and VASP agreed within 0.05 eV on a centre and 1 point on a share nine times in ten, but another choice of orbitals often changes a share by 10 to 60% of itself, and typically moves a centre by 0.1 eV, or by 0.3 for an early metal's d and 0.7 for a metal's p."}, "notes": ["Our DFT code projects the states on free atoms' orbitals, made orthogonal by Löwdin's method, and our own script averages over energy, so counts and shares are approximate.", "A shell's centre is the mean energy of the middle 80% of its filled states, over all its element's atoms, and its marks are the means around their 10% and 90% points. Its count includes its share of the bonds, so a formally empty shell has one too.", "Energies are from the Fermi level, and states are counted down to −17 eV. A shell may have gaps between its marks, so its centre is a mean and needn't be a level. Weight in a distant band can pull a mark far out, and the centre too.", "Densities of states are of both spins, and are converged to about 5%, except beside narrow peaks and in dips. Those at the Fermi level are averaged over about 0.1 eV, so beside a steep edge they take in its tail.", "The rest of the states lies in shells that aren't named, such as most elements' outer s, or in no orbital, as between the atoms. Most metals' empty p shells aren't projected on, so their neighbours' counts and shares take in part of that weight.", "These states are calculated without spin–orbit coupling, which would split Ta 5d.", "The remaining notes are on the crystal's structure and ground state.", "r²SCAN can give a metal moments that are too large, or that the real one lacks, and can choose the wrong order."], "values": {"filled_shells": {"Ti 3d": {"electrons_per_atom": 2.8, "centre_eV": -1.29, "lower_mark_eV": -3.2, "upper_mark_eV": -0.2}, "Ta 5d": {"electrons_per_atom": 4.1, "centre_eV": -1.65, "lower_mark_eV": -3.3, "upper_mark_eV": -0.3}, "Nb 4d": {"electrons_per_atom": 4.4, "centre_eV": -1.69, "lower_mark_eV": -3.5, "upper_mark_eV": -0.3}}, "states_at_the_fermi_level_per_eV_per_atom": 1.41, "mean_states_per_eV_per_atom_in_ranges_from_the_fermi_level": {"−1.5 to 0 eV": 1.53, "−0.3 to 0 eV": 1.57, "0 to 0.3 eV": 1.36, "0 to 1.5 eV": 0.78}, "shares_at_the_fermi_level_percent": {"Ta 5d": 38, "Ti 3d": 25, "Nb 4d": 20, "the rest": 16}, "states_at_the_fermi_level_per_eV_per_atom_of_its_element": {"Ti 3d": 1.43, "Ta 5d": 1.08, "Nb 4d": 1.14}}, "structure": {"cell": {"a": 6.587}, "sites": [["Ti", "4a", 0, 0, 0], ["Ta", "4b", 0.5, 0.5, 0.5], ["Ta", "4c", 0.25, 0.25, 0.25], ["Nb", "4d", 0.75, 0.75, 0.75]], "relaxed_in": "r²SCAN", "starting_structure": "a calculated one from the Open Quantum Materials Database"}, "ground_state": {"method": "r²SCAN", "program": "our DFT code", "energy_above_hull_meV_per_atom": 59, "magnetic_order": "ferromagnetic"}, "notes_on_the_results": {"notes": ["Within 1.5 eV of the Fermi level the density of states, per eV and atom and averaged over about 0.1 eV, is highest (1.96) at −1.20 eV. It stays above half of that from −1.53 to +0.53 eV, which reaches beyond those 1.5 eV. Within 1.5 eV of the Fermi level it is lowest (0.31) at +1.25 eV."]}, "run_times": {"this_property": ["Our DFT code, r²SCAN single point with density of states (4 atoms, 9×9×9 k-mesh, 17×17×17 k-mesh for the density of states, spin-polarised): 42 s on 4 vCPUs (AMD EPYC)."]}}